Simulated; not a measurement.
{"material": "amorphous SiO₂/largely crystalline HfO₂ with an oxide layer of 75% Sc and 25% Ti", "family": "dipole layers between amorphous silica and largely crystalline hafnia", "design": {"dopant": "Ti", "codopant": "Sc", "share": 75}, "added_cations_1e14_per_cm2": {"Sc": 5.44, "Ti": 1.81}, "method": "Learned potentials made this structure. NEP89 quenched the two films, and PET-MAD relaxed them, and then, with every mass set to 25 u, melted the middle of the stack at 5000 K, held it at 3200 K for 4.5 ps, cooled it to 1400 K in 9 ps and then to 100 K, and relaxed it. r²SCAN at 500 eV (PAW, Γ point, dipole correction) then relaxed it for up to 12 steps, towards 0.12 eV/Å. Atoms tagged 0 stayed where the potentials put them, and those tagged 2 moved as one body. The undoped stacks' and crystalline oxides' values were calculated beforehand in the DFT code, with the same PAW files. A threshold shift is the vacuum step of a blank, which is the same stack with a layer of HfO₂, less this stack's.", "check_against_measurements": "This method missed its check: for six elements, differences between mean shifts were 0.32 V off, where 0.25 was allowed and predicting no change gives 0.44. That supports a large change's direction, and not its size. The other quantities are unchecked. Measured with Sc alone, in other stacks: −0.05 V for a whole film of its oxide, with fixed charge taken out (Adachi et al., ECS Transactions 11(4), 157, 2007). Measured with Ti alone, in other stacks: about +0.25 V for 1 nm of its oxide (Maeng et al., Applied Physics Letters 96, 082905, 2010).", "limits": "There is no silicon channel, gate metal or fixed charge, and the layer was put at the interface by hand. The potentials have no explicit long-range electrostatics. PET-MAD's energies favour large dipoles more than r²SCAN's do, so it probably exaggerates differences between layers. The slab's free faces can set its gap. The melt's height is fixed by an assumed volume for each oxide, which the added thickness mostly repeats.", "note": "This is one small glass. Its step scatters from glass to glass by 0.6 to 1.2 V, depending on the layer, so only the mean of many is a prediction. A state's shares are as the DFT code divides it among the atoms, and another division would give other shares.", "zero_of_the_shifts": "The blank only adds HfO₂ to HfO₂, which should shift nothing, yet its vacuum step lies 0.26 ± 0.05 V from that of the stack with no layer, for an unknown cause. So the zero of these shifts is unsure by about that much, and those from the blank were mostly more negative than the measured ones. This layer's mean shift is negative from the blank and positive from the stack with no layer, so the calculation doesn't show which way it moves a threshold.", "threshold_shift_of_all_cells_V": {"mean": -0.134, "standard_error": 0.06, "cells": 128, "mean_from_the_stack_with_no_layer": 0.131}, "r2SCAN": {"vacuum_step_hafnia_less_silica_eV": -1.472, "slab_gap_eV": 3.783, "highest_filled_state_shares": {"Si": 0.0, "O": 0.95, "Hf": 0.05, "Sc": 0.0, "Ti": 0.0}, "lowest_empty_state_shares": {"Si": 0.0, "O": 0.21, "Hf": 0.03, "Sc": 0.11, "Ti": 0.66}, "threshold_shift_V": 0.62, "largest_force_left_eV_per_angstrom": 0.294, "dopants": {"Sc": {"effective_coordination_number": 4.77, "oxygen_bond_angstrom": 2.056, "share_of_its_oxygens_on_Si": 0.14, "share_of_its_oxygens_on_Hf": 0.64}, "Ti": {"effective_coordination_number": 3.91, "oxygen_bond_angstrom": 1.819, "share_of_its_oxygens_on_Si": 0.0, "share_of_its_oxygens_on_Hf": 0.38}}, "Si_O_Si_bridges": 45, "oxygens_on_one_Si": 6, "O_O_bonds": 0}, "structure_from_the_learned_potentials": {"cell_angstrom": [10.5, 10.5, 29.0], "elements": "Si O Si O O O O O O Si O O O O Si Si O Si O Si O O O O Si O Si Si O O Si O O Si Si Si O O O Si O Si O O O Si Si Si Si O O O O O O O O O O O Si Si O O Si O O Si O O O O O O O Hf Hf O O Hf O O O Hf O O Hf O Hf O O Hf O Hf O O Hf Hf O O Hf O O Hf O O O O Hf Hf Hf O O O O O Hf O Hf O O O O O O O O Hf Hf O O O Hf Hf Hf O O O O O O Hf Hf O O O Sc Sc O O O O O O Sc Ti Sc Ti O O O Sc O O Sc", "tags": "000101000011010100011110011110011111011001010010000110010001110111100011112121111121212121212111112212112121222211122122222112111221221212221222111111111111111111111", "positions_angstrom": [[9.522, 5.212, 6.534], [1.116, 10.161, 7.744], [8.882, 2.516, 6.527], [2.411, 9.16, 11.87], [2.77, 6.05, 5.701], [7.79, 3.359, 12.703], [8.828, 3.955, 5.75], [6.67, 3.954, 9.1], [2.35, 8.626, 5.819], [1.227, 9.735, 6.154], [0.095, 7.807, 12.455], [9.506, 5.344, 12.733], [7.623, 1.512, 6.26], [2.419, 6.593, 12.367], [9.323, 7.994, 6.473], [3.473, 4.456, 9.297], [2.025, 3.406, 5.439], [4.542, 7.228, 8.984], [2.175, 1.933, 7.489], [3.478, 9.691, 10.67], [6.43, 1.049, 13.009], [8.947, 1.183, 10.642], [0.574, 0.529, 12.228], [5.944, 7.46, 8.165], [6.15, 8.318, 6.785], [4.551, 0.092, 11.458], [9.305, 6.861, 12.032], [10.169, 7.896, 9.555], [2.813, 0.13, 9.542], [8.635, 5.38, 7.901], [1.447, 2.0, 6.032], [4.242, 8.355, 10.119], [6.372, 2.151, 10.827], [6.371, 7.387, 13.078], [9.084, 3.939, 11.92], [10.459, 1.53, 11.153], [1.71, 0.561, 5.311], [4.243, 3.046, 9.418], [7.043, 9.954, 10.78], [3.375, 7.465, 6.269], [9.518, 6.581, 5.691], [6.378, 2.574, 12.384], [7.717, 8.217, 6.366], [4.507, 5.727, 9.527], [3.365, 7.484, 7.895], [2.111, 4.739, 6.415], [1.572, 7.724, 11.68], [8.258, 4.146, 8.876], [6.875, 0.624, 7.426], [3.033, 4.495, 7.71], [9.944, 7.774, 7.979], [5.118, 3.5, 12.647], [10.351, 2.953, 11.947], [5.924, 9.937, 6.878], [8.842, 2.826, 8.124], [9.557, 9.303, 10.044], [4.935, 7.755, 5.814], [0.576, 4.932, 6.913], [10.242, 9.147, 5.785], [1.22, 7.744, 10.068], [8.35, 10.365, 9.914], [5.782, 2.684, 9.46], [5.98, 1.523, 8.418], [9.405, 6.751, 10.412], [6.042, 10.278, 12.045], [8.835, 4.263, 10.368], [2.664, 4.503, 10.68], [1.67, 0.915, 8.642], [10.326, 1.927, 6.155], [8.086, 10.448, 8.271], [0.764, 1.658, 9.733], [1.713, 8.403, 15.315], [6.623, 0.749, 17.958], [8.073, 1.792, 15.653], [1.377, 4.644, 23.684], [8.355, 10.115, 18.276], [8.382, 6.089, 22.154], [8.375, 1.04, 19.99], [4.798, 1.256, 19.964], [10.246, 7.71, 19.478], [8.327, 4.662, 16.337], [2.859, 6.605, 17.996], [6.625, 2.253, 21.678], [10.072, 2.113, 19.403], [1.37, 2.201, 23.622], [9.841, 1.009, 17.714], [3.126, 3.496, 23.26], [1.39, 6.268, 20.041], [6.627, 3.503, 23.265], [8.434, 8.839, 19.794], [4.88, 9.895, 23.681], [3.03, 2.04, 19.138], [10.124, 7.496, 21.663], [3.029, 7.741, 19.65], [0.003, 3.309, 15.054], [1.401, 5.309, 16.154], [1.95, 3.26, 15.395], [4.975, 9.99, 17.743], [6.63, 10.223, 21.868], [8.383, 9.901, 23.679], [6.55, 2.185, 19.55], [3.13, 4.967, 21.869], [10.136, 10.037, 14.889], [6.684, 7.566, 19.549], [10.127, 10.222, 21.857], [10.228, 6.28, 18.007], [3.125, 2.246, 21.673], [10.381, 4.018, 19.148], [4.88, 0.838, 22.159], [10.13, 8.75, 23.247], [1.378, 0.835, 22.146], [10.119, 2.25, 21.667], [1.344, 1.314, 19.928], [1.799, 2.991, 17.452], [8.377, 6.316, 20.031], [8.378, 2.208, 23.63], [4.88, 6.086, 22.157], [1.407, 8.817, 19.489], [3.131, 8.748, 23.251], [6.64, 7.501, 21.672], [3.134, 7.495, 21.668], [3.132, 10.219, 21.86], [4.874, 4.647, 23.689], [3.495, 0.757, 17.714], [6.871, 8.726, 17.73], [1.38, 7.453, 23.616], [4.762, 8.873, 19.364], [1.448, 4.986, 18.238], [4.922, 4.969, 18.304], [8.39, 7.457, 23.629], [6.629, 4.974, 21.875], [5.658, 3.312, 17.18], [8.378, 0.842, 22.152], [1.379, 6.081, 22.15], [3.734, 5.01, 12.386], [4.873, 2.204, 23.634], [3.242, 4.095, 19.062], [4.885, 7.454, 23.627], [8.379, 4.652, 23.686], [10.129, 4.968, 21.865], [4.888, 6.405, 19.964], [6.635, 8.751, 23.257], [10.125, 3.497, 23.256], [1.381, 9.895, 23.671], [1.674, 1.309, 14.91], [8.147, 3.046, 18.381], [10.016, 1.403, 15.688], [8.631, 5.097, 18.436], [4.67, 5.816, 16.371], [6.731, 7.104, 14.608], [9.822, 8.833, 17.593], [9.602, 7.16, 15.12], [2.89, 4.315, 14.041], [5.904, 8.947, 12.937], [9.892, 5.239, 15.2], [7.38, 3.076, 16.641], [1.388, 10.222, 13.772], [10.458, 8.496, 15.842], [5.989, 3.993, 19.647], [5.245, 6.366, 12.547], [4.485, 8.535, 16.43], [6.112, 7.231, 16.357], [7.828, 7.356, 12.322], [6.732, 6.151, 18.069], [3.046, 6.953, 16.035]]}, "structure_after_r2SCAN": {"cell_angstrom": [10.5, 10.5, 29.0], "elements": "Si O Si O O O O O O Si O O O O Si Si O Si O Si O O O O Si O Si Si O O Si O O Si Si Si O O O Si O Si O O O Si Si Si Si O O O O O O O O O O O Si Si O O Si O O Si O O O O O O O Hf Hf O O Hf O O O Hf O O Hf O Hf O O Hf O Hf O O Hf Hf O O Hf O O Hf O O O O Hf Hf Hf O O O O O Hf O Hf O O O O O O O O Hf Hf O O O Hf Hf Hf O O O O O O Hf Hf O O O Sc Sc O O O O O O Sc Ti Sc Ti O O O Sc O O Sc", "tags": "000101000011010100011110011110011111011001010010000110010001110111100011112121111121212121212111112212112121222211122122222112111221221212221222111111111111111111111", "positions_angstrom": [[9.522, 5.212, 6.534], [1.116, 10.161, 7.744], [8.882, 2.516, 6.527], [2.406, 9.108, 11.881], [2.77, 6.05, 5.701], [7.762, 3.323, 12.676], [8.828, 3.955, 5.75], [6.67, 3.954, 9.1], [2.35, 8.626, 5.819], [1.227, 9.735, 6.154], [0.033, 7.806, 12.384], [9.42, 5.358, 12.68], [7.623, 1.512, 6.26], [2.344, 6.592, 12.55], [9.323, 7.994, 6.473], [3.47, 4.474, 9.29], [2.025, 3.406, 5.439], [4.542, 7.228, 8.984], [2.175, 1.933, 7.489], [3.435, 9.669, 10.679], [6.411, 0.977, 12.961], [8.911, 1.193, 10.591], [0.612, 0.505, 11.99], [5.944, 7.46, 8.165], [6.15, 8.318, 6.785], [4.516, 0.107, 11.408], [9.233, 6.87, 11.967], [10.189, 7.88, 9.55], [2.754, 0.122, 9.577], [8.635, 5.38, 7.901], [1.447, 2.0, 6.032], [4.228, 8.354, 10.115], [6.287, 2.176, 10.847], [6.266, 7.319, 12.894], [9.051, 3.924, 11.906], [10.431, 1.565, 11.04], [1.71, 0.561, 5.311], [4.226, 3.06, 9.424], [7.028, 9.937, 10.727], [3.375, 7.465, 6.269], [9.518, 6.581, 5.691], [6.334, 2.534, 12.412], [7.717, 8.217, 6.366], [4.511, 5.723, 9.504], [3.365, 7.484, 7.895], [2.111, 4.739, 6.415], [1.548, 7.693, 11.714], [8.258, 4.146, 8.876], [6.875, 0.624, 7.426], [3.033, 4.495, 7.71], [9.944, 7.774, 7.979], [5.091, 3.456, 12.803], [10.317, 2.932, 11.932], [5.924, 9.937, 6.878], [8.842, 2.826, 8.124], [9.573, 9.291, 10.045], [4.935, 7.755, 5.814], [0.576, 4.932, 6.913], [10.242, 9.147, 5.785], [1.237, 7.677, 10.088], [8.357, 10.343, 9.893], [5.766, 2.694, 9.449], [5.98, 1.523, 8.418], [9.398, 6.727, 10.36], [6.001, 10.249, 11.96], [8.835, 4.253, 10.36], [2.652, 4.533, 10.686], [1.67, 0.915, 8.642], [10.326, 1.927, 6.155], [8.086, 10.448, 8.271], [0.727, 1.748, 9.632], [1.127, 8.682, 15.08], [5.982, 1.205, 17.48], [7.458, 2.037, 15.212], [0.776, 5.164, 23.152], [7.719, 10.618, 17.769], [7.781, 6.609, 21.622], [7.814, 1.548, 19.441], [4.263, 1.821, 19.472], [9.558, 8.124, 18.908], [7.748, 4.981, 15.893], [2.234, 7.028, 17.492], [6.024, 2.774, 21.146], [9.605, 2.568, 18.758], [0.769, 2.721, 23.09], [9.307, 1.302, 17.159], [2.524, 4.017, 22.728], [0.767, 6.723, 19.528], [6.026, 4.024, 22.733], [7.791, 9.354, 19.297], [4.279, 10.415, 23.149], [2.458, 2.494, 18.745], [9.522, 8.016, 21.131], [2.383, 8.218, 19.099], [-0.451, 3.525, 14.8], [0.99, 5.503, 15.786], [1.46, 3.344, 15.288], [4.334, 10.473, 17.163], [6.029, 10.744, 21.336], [7.782, 10.421, 23.147], [6.038, 2.7, 18.98], [2.529, 5.488, 21.337], [9.611, 10.216, 14.399], [6.079, 8.089, 19.023], [9.525, 10.743, 21.325], [9.639, 6.645, 17.404], [2.524, 2.766, 21.141], [9.647, 4.529, 18.783], [4.279, 1.358, 21.627], [9.529, 9.27, 22.715], [0.776, 1.355, 21.614], [9.517, 2.77, 21.135], [0.775, 1.687, 19.484], [0.886, 3.296, 17.378], [7.792, 6.844, 19.486], [7.777, 2.728, 23.098], [4.279, 6.606, 21.625], [0.736, 9.228, 18.891], [2.53, 9.269, 22.719], [6.039, 8.022, 21.14], [2.532, 8.015, 21.136], [2.531, 10.74, 21.328], [4.273, 5.167, 23.157], [2.953, 1.399, 17.16], [6.199, 9.254, 17.216], [0.778, 7.973, 23.084], [4.058, 9.387, 18.793], [0.806, 5.415, 17.88], [4.472, 5.426, 17.796], [7.788, 7.978, 23.097], [6.028, 5.494, 21.343], [5.116, 3.668, 16.86], [7.776, 1.362, 21.62], [0.778, 6.601, 21.618], [3.637, 4.926, 12.431], [4.272, 2.724, 23.102], [2.771, 4.502, 18.477], [4.284, 7.974, 23.095], [7.778, 5.172, 23.154], [9.527, 5.488, 21.333], [4.312, 6.865, 19.43], [6.034, 9.271, 22.725], [9.524, 4.018, 22.724], [0.78, 10.415, 23.139], [1.117, 1.456, 14.781], [7.67, 3.31, 17.721], [9.406, 1.616, 15.137], [7.869, 5.412, 18.011], [4.153, 6.237, 15.92], [6.536, 7.085, 14.446], [9.03, 9.145, 17.081], [9.169, 7.357, 14.578], [2.648, 4.149, 13.977], [5.806, 8.89, 12.806], [9.472, 5.484, 14.994], [6.796, 3.42, 16.078], [1.097, 10.32, 13.7], [9.815, 8.723, 15.431], [5.96, 4.661, 18.99], [5.147, 6.289, 12.371], [3.866, 9.025, 15.845], [5.524, 7.758, 15.856], [7.708, 7.289, 12.133], [6.157, 6.733, 17.518], [2.436, 7.168, 15.526]]}, "run_times": ["melt and quench of 2 cells with the learned potential PET-MAD, 64 runs (165 atoms): 2,443 to 5,454 s each on 4 vCPUs (AMD EPYC, Intel Xeon).", "r²SCAN relaxation, 128 runs (165 atoms): 82 to 1,142 s each on 16 vCPUs (AMD EPYC, Intel Xeon).", "HSE06 single point, 4 runs (165 atoms): 401 to 666 s each on 16 vCPUs (AMD EPYC)."]}